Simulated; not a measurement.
{"formula": "Ca2CuZn7", "space_group": "P-4m2", "property": "plasma frequency and Fermi velocity", "method": {"name": "r²SCAN", "program": "The DFT code and BoltzTraP2 26.3.1", "known_error": "In our tests on 28 metals, its plasma frequencies missed the measured ones by 13% in the median and were mostly too high, most of all in the magnets Fe and FeSn, at 1.7 and 2.6 times the measured."}, "notes": ["BoltzTraP2 interpolated the bands from 1836 irreducible k-points. The sums over the Fermi surface are at 300 K, without spin–orbit coupling. The plasma frequency is Drude's, unscreened. All electrons are taken to have one mean free path λ, which isn't calculated. Correlations that make electrons heavier are left out."], "structure": {"cell": {"a": 4.088, "c": 10.87}, "sites": [["Ca", "2g", 0, 0.5, 0.2477], ["Cu", "1a", 0, 0, 0], ["Zn", "1b", 0.5, 0.5, 0], ["Zn", "1c", 0.5, 0.5, 0.5], ["Zn", "1d", 0, 0, 0.5], ["Zn", "2g", 0, 0.5, 0.6389], ["Zn", "2g", 0, 0.5, 0.8685]], "relaxed_in": "r²SCAN", "starting_structure": "a calculated one from the Alexandria database"}, "values": {"plasma_frequency_eV": 6.72, "rms_fermi_velocity_1e5_m_per_s": 8.16, "resistivity_times_mean_free_path_1e-16_ohm_m2": 9.45, "lowest_plasma_frequency_eV": 5.7, "highest_plasma_frequency_eV": 7.17, "resistivity_times_mean_free_path_along_best_axis_1e-16_ohm_m2": 8.08, "resistivity_times_mean_free_path_along_worst_axis_1e-16_ohm_m2": 14.3}, "ground_state": {"method": "r²SCAN", "program": "dft", "energy_above_hull_meV_per_atom": 49, "magnetic_order": "none"}, "notes_on_the_results": {"notes": ["The plasma frequency is 7.17 eV in the ab plane and 5.70 along c, with a root mean square of 6.72. On their own k-mesh, these sums have 0.47 states per eV and atom at the Fermi level.", "The resistivity times λ is 8.08 × 10⁻¹⁶ Ω m² in the ab plane and 14.3 along c, with a harmonic mean of 9.45."]}, "run_times": {"this_property": ["r²SCAN single point with band energies (10 atoms, 256 k-points, bands at 50 k-points): 22 s on 4 vCPUs (AMD EPYC).", "r²SCAN single point with band energies, 8 runs (10 atoms, 256 k-points): from 13 s (bands at 126 k-points) to 57 s (bands at 1,836 k-points) on 16 vCPUs (AMD EPYC), summing to 3.6 min.", "BoltzTraP2, band interpolation and Boltzmann transport, 5 runs (10 atoms, 10 bands): from 14 s (50 irreducible k-points) to 38 s (1,836 irreducible k-points) on 4 vCPUs (AMD EPYC), summing to 1.8 min.", "Together these used 66 vCPU-minutes."]}}